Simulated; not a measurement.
{"formula": "Ag2TiSnS4", "space_group": "Pmn2_1", "property": "phonon spectrum", "method": {"name": "harmonic phonons by finite displacements in r²SCAN", "program": "The DFT code for the forces and phonopy 4.13 for the interpolation, with our own scripts for the force constants and sums", "known_error": "In our tests of r²SCAN on insulators without moments, the highest optical frequency at Γ, without any longitudinal shift, was typically 1.3% from the measured one (91 crystals) and the entropy at 298 K 1.2% (62), with nine in ten within about 6 and 4%, but one soft polar mode was 30% too low."}, "notes": ["The force constants are from frozen waves at 8 distinct wavevectors, on a superlattice that is at least 12 Å across.", "The LO–TO splitting is from Born charges and ε∞ found by perturbation theory with r²SCAN.", "The optical frequencies at Γ are without the shift of the longitudinal modes.", "The sums over the modes are given whether or not the crystal survives to each temperature, and leave out anharmonicity and thermal expansion.", "An instability between the calculated wavevectors could be missed, as could a weak one to a uniform strain.", "The Debye temperature is that of a Debye spectrum with the same mean frequency, and can lie far from the usual one, which rests on the sound waves.", "Wavevectors q are in the reciprocal axes of the conventional cell.", "The values leave out spin–orbit coupling.", "The remaining notes are on the crystal's structure and ground state.", "r²SCAN puts Cu's and Ag's filled d levels too high, so such a compound's gap is typically 0.6 to 1.1 eV too narrow, and can close."], "caution": "Some of these results are doubtful; see the notes after them.", "values": {"has_imaginary_modes": false, "highest_frequency_cm-1": 453, "optical_frequencies_at_gamma_cm-1": [26, 38, 38, 39, 42, 43, 44, 45, 51, 52, 56, 59, 60, 82, 90, 90, 94, 114, 120, 125, 130, 154, 154, 194, 195, 196, 197, 200, 202, 206, 211, 212, 220, 221, 222, 228, 229, 354, 357, 390, 395, 401, 413, 413, 429], "highest_longitudinal_frequency_at_gamma_cm-1": 451, "frequencies_at_zone_boundary_cm-1": {"q = (1/2, 0, 1/2)": [16, 16, 31, 31, 33, 33, 42, 42, 49, 49, 55, 55, 70, 70, 72, 72, 92, 92, 116, 116, 138, 138, 140, 140, 156, 156, 168, 168, 183, 183, 191, 191, 218, 218, 219, 219, 224, 224, 236, 236, 362, 362, 401, 401, 408, 408, 437, 437], "q = (0, 0, 1/2)": [16, 16, 24, 24, 34, 34, 35, 35, 44, 44, 55, 55, 56, 56, 70, 70, 85, 85, 88, 88, 117, 117, 139, 139, 150, 150, 187, 187, 187, 187, 196, 196, 215, 215, 221, 221, 225, 225, 238, 238, 362, 362, 404, 404, 405, 405, 428, 428], "q = (0, 1/2, 0)": [24, 24, 25, 27, 35, 36, 38, 42, 42, 49, 50, 54, 55, 57, 59, 65, 86, 88, 91, 92, 122, 123, 136, 142, 144, 151, 184, 185, 187, 193, 200, 202, 207, 209, 212, 215, 226, 230, 234, 237, 353, 357, 391, 396, 399, 410, 418, 453], "q = (1/2, 0, 0)": [24, 24, 29, 29, 36, 36, 42, 42, 48, 48, 52, 52, 67, 67, 74, 74, 82, 82, 118, 118, 125, 125, 140, 140, 161, 161, 184, 184, 197, 197, 201, 201, 204, 204, 219, 219, 221, 221, 228, 228, 355, 355, 398, 398, 405, 405, 447, 447], "q = (1/2, 1/2, 0)": [25, 25, 31, 31, 37, 37, 40, 40, 48, 48, 53, 53, 66, 66, 74, 74, 90, 90, 122, 122, 138, 138, 143, 143, 153, 153, 164, 164, 189, 189, 199, 199, 210, 210, 212, 212, 228, 228, 234, 234, 355, 355, 395, 395, 409, 409, 442, 442], "q = (0, 1/2, 1/2)": [25, 25, 27, 27, 33, 33, 42, 42, 44, 44, 58, 58, 59, 59, 71, 71, 83, 83, 89, 89, 133, 133, 144, 144, 145, 145, 178, 178, 183, 183, 189, 189, 213, 213, 217, 217, 231, 231, 244, 244, 359, 359, 401, 401, 403, 403, 434, 434], "q = (1/2, 1/2, 1/2)": [26, 26, 28, 28, 35, 35, 42, 42, 50, 50, 60, 60, 68, 68, 73, 73, 93, 93, 135, 135, 139, 139, 140, 140, 152, 152, 157, 157, 177, 177, 193, 193, 207, 207, 220, 220, 228, 228, 242, 242, 359, 359, 399, 399, 419, 419, 431, 431]}, "dispersion_cm-1": {"(ζ, 0, 0)": {"ζ = 0": [0, 0, 0, 26, 38, 38, 39, 42, 44, 45, 48, 51, 53, 57, 59, 60, 82, 89, 94, 114, 120, 125, 130, 151, 154, 159, 194, 195, 196, 197, 200, 202, 206, 211, 213, 220, 221, 222, 228, 229, 354, 357, 395, 401, 413, 413, 429, 449], "ζ = 1/4*": [13, 15, 31, 32, 36, 39, 39, 41, 46, 50, 51, 54, 57, 62, 66, 69, 79, 91, 106, 119, 120, 124, 128, 153, 155, 157, 190, 193, 196, 196, 199, 201, 205, 207, 216, 220, 220, 222, 228, 229, 354, 356, 396, 399, 409, 409, 436, 451], "ζ = 1/2": [24, 24, 29, 29, 36, 36, 42, 42, 48, 48, 52, 52, 67, 67, 74, 74, 82, 82, 118, 118, 125, 125, 140, 140, 161, 161, 184, 184, 197, 197, 201, 201, 204, 204, 219, 219, 221, 221, 228, 228, 355, 355, 398, 398, 405, 405, 447, 447]}, "(0, ζ, 0)": {"ζ = 0": [0, 0, 0, 26, 38, 38, 40, 42, 43, 44, 45, 51, 53, 56, 59, 60, 82, 89, 90, 94, 120, 122, 125, 130, 154, 154, 194, 195, 196, 197, 200, 203, 206, 211, 212, 220, 221, 222, 228, 237, 354, 358, 390, 395, 403, 413, 413, 451], "ζ = 1/4*": [10, 17, 28, 33, 35, 37, 40, 41, 41, 46, 48, 52, 54, 55, 58, 62, 81, 90, 92, 93, 119, 126, 132, 136, 144, 153, 189, 189, 192, 197, 199, 202, 206, 209, 213, 218, 223, 227, 231, 237, 353, 357, 390, 396, 401, 412, 415, 452], "ζ = 1/2": [24, 24, 25, 27, 35, 36, 38, 42, 42, 49, 50, 54, 55, 57, 59, 65, 86, 88, 91, 92, 122, 123, 136, 142, 144, 151, 184, 185, 187, 193, 200, 202, 207, 209, 212, 215, 226, 230, 234, 237, 353, 357, 391, 396, 399, 410, 418, 453]}, "(0, 0, ζ)": {"ζ = 0": [0, 0, 0, 26, 38, 38, 39, 42, 43, 44, 46, 51, 53, 56, 59, 60, 82, 89, 90, 94, 114, 125, 130, 133, 154, 154, 195, 195, 197, 197, 200, 202, 206, 212, 217, 220, 221, 222, 229, 236, 357, 358, 390, 401, 406, 413, 429, 431], "ζ = 1/4*": [8, 15, 25, 31, 35, 35, 40, 40, 43, 44, 47, 48, 54, 55, 62, 69, 79, 89, 90, 92, 115, 120, 134, 137, 150, 153, 190, 191, 191, 193, 196, 200, 211, 215, 219, 219, 223, 223, 233, 237, 360, 360, 394, 402, 406, 411, 428, 429], "ζ = 1/2": [16, 16, 24, 24, 34, 34, 35, 35, 44, 44, 55, 55, 56, 56, 70, 70, 85, 85, 88, 88, 117, 117, 139, 139, 150, 150, 187, 187, 187, 187, 196, 196, 215, 215, 221, 221, 225, 225, 238, 238, 362, 362, 404, 404, 405, 405, 428, 428]}}, "density_of_states": {"bin_width_cm-1": 25, "percent_of_modes": [4, 17, 13, 6, 4, 10, 3, 11, 11, 7, 0, 0, 0, 0, 4, 3, 6, 3, 0]}, "mean_frequency_cm-1": 168, "mean_frequency_by_element_cm-1": {"Ag": 64, "Ti": 265, "Sn": 82, "S": 217}, "debye_temperature_of_the_mean_frequency_K": 322, "widest_gap_cm-1": 109, "branch_groups": [{"branches": 40, "range_cm-1": [0, 244], "kinetic_energy_percent": {"S": 48, "Ag": 30, "Sn": 15}}, {"branches": 2, "range_cm-1": [353, 362], "kinetic_energy_percent": {"S": 91}}, {"branches": 6, "range_cm-1": [390, 453], "kinetic_energy_percent": {"S": 53, "Ti": 47}}], "zero_point_energy_meV_per_atom": 31.2, "vibrational_free_energy_meV_per_atom": {"50 K": 29, "100 K": 23, "200 K": -3, "298 K": -39, "600 K": -191, "1000 K": -452}, "vibrational_entropy_J_per_K_mol_atoms": {"50 K": 8.4, "100 K": 17.4, "200 K": 30.5, "298 K": 39.4, "600 K": 56.1, "1000 K": 68.7}, "isochoric_heat_capacity_J_per_K_mol_atoms": {"50 K": 10.0, "100 K": 16.1, "200 K": 21.3, "298 K": 23.1, "600 K": 24.4, "1000 K": 24.8}, "isochoric_specific_heat_at_298_K_J_per_g_K": 0.362, "mean_on_site_force_constant_N_per_m": {"Ag": 39, "Ti": 261, "Sn": 70, "S": 110}, "rms_displacement_along_one_axis_at_298_K_Å": null, "rms_displacement_along_one_axis_at_0_K_Å": {"Ag": 0.059, "Ti": 0.049, "Sn": 0.053, "S": 0.062}, "rms_displacement_by_axis_at_298_K_Å": null}, "structure": {"cell": {"a": 9.053, "b": 6.612, "c": 6.393}, "sites": [["Ag", "4b", 0.2527, 0.1995, 0], ["Ti", "2a", 0, 0.6622, 0.0112], ["Sn", "2a", 0, 0.2623, 0.4764], ["S", "2a", 0, 0.3382, 0.8866], ["S", "2a", 0, 0.6463, 0.3752], ["S", "4b", 0.2017, 0.8254, 0.8952]], "relaxed_in": "r²SCAN", "starting_structure": "a calculated one from the Alexandria database"}, "ground_state": {"method": "r²SCAN", "program": "dft", "energy_above_hull_meV_per_atom": 68, "magnetic_order": "none"}, "notes_on_the_results": {"notes": ["The zone's boundary is listed only where a wave doubles the cell. The softest mode there has 53% of its kinetic energy on Sn, 25% on Ag and 18% on S. Sn moves furthest.", "In the interpolation, a few waves near zero frequency give 18% of the atoms' mass-weighted mean square displacement when warm. So the displacements at 298 K are unsettled and may be far off, and those at 0 K and the sums at 50 to 200 K are less sure than the rest.", "The dispersion's lines are in the reciprocal axes of the conventional cell, and run from Γ up to the wave that doubles the primitive cell. A point with * is interpolated, which is least sure for the lowest branches, and can make a real mode imaginary. At ζ = 0 the longitudinal modes have their shift for that direction. Here the interpolation may well make the lowest modes too soft."]}, "run_times": {"this_property": ["r²SCAN single point (16 atoms, 64 k-points): 36 s on 4 vCPUs (Intel Xeon).", "r²SCAN single point, 118 runs: from 6 s (16 atoms, 64 k-points) to 89 s (32 atoms, 32 k-points) on 16 vCPUs, summing to 71 min.", "r²SCAN DFPT permittivity and Born charges with their ground state (16 atoms, 72 k-points, further k-points of its own for the field's response): 26 s on 16 vCPUs (AMD EPYC).", "phonopy, phonon spectrum and thermal properties from given force constants (16 atoms): 3 s on 4 vCPUs (AMD EPYC).", "phonopy, phonon density of states from given force constants (16 atoms): 2 s on 4 vCPUs (AMD EPYC).", "phonopy, phonon dispersion from given force constants (16 atoms): 2 s on 4 vCPUs (AMD EPYC).", "Together these used 19 vCPU-hours."]}}